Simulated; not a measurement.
{"formula": "BaAg2GaF8", "space_group": "P-1", "property": "electric field gradients and quadrupole couplings", "method": {"name": "r²SCAN", "program": "dft", "known_error": "In our tests on 74 crystals, none a known magnet or with a U, 83 quadrupole couplings lay typically 10% from the measured ones, but small ones can be far off, and in four salts with nearly degenerate d orbitals Fe's Mössbauer splittings were mostly 1.6 to 3 times too large."}, "notes": ["The gradients are for atoms at rest. Vzz is the tensor's principal value of largest size. A coupling is the size of eQVzz/h, for the isotope's tabulated quadrupole moment Q (Stone, IAEA, INDC(NDS)-0833, 2021). A site's number counts its element's sites in the structure's order.", "The gradients are those of the magnetic state, whose order, uneven filling of the orbitals or slight distortion can give a site a gradient or an asymmetry that the structure's symmetry forbids. Where it makes a site's atoms differ, the largest is given. An NQR line leaves out the hyperfine field of that order, which would split it.", "The remaining notes are on the crystal's structure and ground state.", "r²SCAN can choose the wrong magnetic order, or give one to a crystal that really has none."], "caution": "Some of these results are doubtful; see the notes after them.", "values": {"sites": {"Ag": {"Vzz_1e21_V_per_m2": 5.55, "asymmetry": 0.96}, "Ba": {"Vzz_1e21_V_per_m2": -18.5, "asymmetry": 0.92, "isotope": "137Ba", "quadrupole_coupling_size_MHz": 105, "highest_NQR_line_MHz": 59.7}, "Ga": {"Vzz_1e21_V_per_m2": 2.13, "asymmetry": 0.8, "Vzz_axis": "at 69° to its shortest bond (to F)", "isotope": "69Ga", "quadrupole_coupling_size_MHz": 8.82, "highest_NQR_line_MHz": 4.86}, "F1": {"Vzz_1e21_V_per_m2": 8.14, "asymmetry": 0.26}, "F2": {"Vzz_1e21_V_per_m2": 10.6, "asymmetry": 0.31}, "F3": {"Vzz_1e21_V_per_m2": -9.5, "asymmetry": 0.96}, "F4": {"Vzz_1e21_V_per_m2": 9.77, "asymmetry": 0.17}}}, "structure": {"cell": {"a": 4.735, "b": 5.32, "c": 7.274, "alpha": 99.31, "beta": 94.76, "gamma": 90.19}, "sites": [["Ag", "2i", 0.4461, 0.4751, 0.7384], ["Ba", "1a", 0, 0, 0], ["Ga", "1b", 0, 0, 0.5], ["F", "2i", 0.1003, 0.7563, 0.292], ["F", "2i", 0.1949, 0.8284, 0.6783], ["F", "2i", 0.3125, 0.2162, 0.4824], ["F", "2i", 0.4765, 0.2619, -0.0019]], "relaxed_in": "r²SCAN", "starting_structure": "a calculated one from the Alexandria database"}, "ground_state": {"method": "r²SCAN", "program": "dft", "energy_above_hull_meV_per_atom": 77, "magnetic_order": "antiferromagnetic", "kind_of_order_is_decided_in_this_method": false}, "notes_on_the_results": {"notes": ["By Löwdin's projections, Ga's p orbital along the axis of Vzz holds 0.36 electrons, and the two across it 0.38 each on average. These counts move charge from anions to cations, so they compare only between sites with like neighbours, and to about 0.03 electron. In our tests an imbalance of under 0.2 electron followed the gradient poorly.", "Where the asymmetry is near 1, Vzz's sign and axis say little.", "The remaining notes are on the crystal's structure and ground state.", "Started from a learned potential's guess instead, DFT relaxes the crystal into another form, with space group P-1 and 13.76 Å³ per atom, which is 10 meV per atom lower, and which the energy above the hull doesn't count.", "The magnetic order is undecided, since the lowest states are too close to rank with confidence.", "The gap depends on the order: in r²SCAN and on the same k-points, another state, with a net moment of 1.0 μB per formula unit, has a gap that is 0.13 eV narrower.", "Without a U, the gap in r²SCAN of a compound with moments on an open d shell can be several times too narrow."]}, "run_times": {"this_property": ["r²SCAN single point with electric field gradients (24 atoms, 120 k-points, spin-polarised): 58 s on 16 vCPUs (AMD EPYC).", "r²SCAN single point (24 atoms, 120 k-points, spin-polarised): 87 s on 16 vCPUs (AMD EPYC).", "Together these used 39 vCPU-minutes."]}}